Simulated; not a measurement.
{"formula": "Cs3Ru2Cl9", "space_group": "P6_3/mmc", "property": "spin–orbit splittings at the band edges", "method": {"name": "r²SCAN with spin–orbit coupling", "program": "dft", "known_error": "In our tests on 11 semiconductors with no atom heavier than tellurium, r²SCAN's split-off energies were typically 5% under the measured ones (in Carrier and Wei, arXiv:cond-mat/0403409), while its gaps are usually too narrow, and its spin splittings have had only one test against measurement (Sakano et al., arXiv:1205.3005)."}, "notes": ["The bands, and so the gap, were made self-consistent with spin–orbit coupling, with no atom moved.", "The crystal has an inversion, which with time reversal keeps every level twofold, so no band's spins are split."], "caution": "The crystal's structure or ground state is in some doubt; see the notes after the results.", "structure": {"cell": {"a": 7.183, "c": 17.314}, "sites": [["Cs", "2b", 0, 0, 0.25], ["Cs", "4f", "1/3", "2/3", 0.0756], ["Ru", "4f", "1/3", "2/3", 0.6736], ["Cl", "6h", 0.506, 0.012, 0.25], ["Cl", "12k", 0.1799, 0.3598, 0.595]], "relaxed_in": "r²SCAN+rVV10", "starting_structure": "a measured one from the Crystallography Open Database"}, "values": {"r²SCAN_gap_without_the_coupling_eV": 0.65, "r²SCAN_gap_with_the_coupling_eV": 0.65, "valence_top_at": "M", "conduction_bottom_at": "Γ", "valence_spin_splitting_meV": 0, "valence_spin_splitting_coefficient_α_eV_Å": 0, "conduction_spin_splitting_meV": 0, "conduction_spin_splitting_coefficient_α_eV_Å": 0}, "ground_state": {"method": "r²SCAN+rVV10", "program": "dft", "energy_above_hull_meV_per_atom": 0, "magnetic_order": "none"}, "notes_on_the_results": {"notes": ["Without the coupling, the valence edge at M has three levels within 104 meV. With it, the second pair of levels there lies 44 meV lower than the first, and the third 116 meV lower. The closest fit to one threefold level has a split-off energy of 54 meV. That doesn't count as a value, since without the coupling another level lies only 21 meV beyond them, and may be among those pairs.", "Without the coupling, the conduction edge isn't a threefold level that lies clear of the other bands, so it gets no split-off energy.", "The remaining notes are on the crystal's structure and ground state.", "At its size, the gap in r²SCAN+rVV10 is typically 20 to 40% too narrow, by our tests, and can be under half the real one."]}, "run_times": {"this_property": ["r²SCAN single point (28 atoms, 32 k-points): 32 s on 4 vCPUs (AMD EPYC).", "r²SCAN single point (28 atoms, 81 k-points): 13 s on 16 vCPUs (AMD EPYC).", "r²SCAN single point with band energies, 2 runs (28 atoms, 50 k-points): 14 s (bands at 8 k-points) and 17 s (bands at 37 k-points) on 16 vCPUs (AMD EPYC).", "r²SCAN+SOC single point with band energies (28 atoms, 32 k-points, with a search for the band edges over many further k-points): 32 s on 16 vCPUs (AMD EPYC).", "Together these used 22 vCPU-minutes."]}}